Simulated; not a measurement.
{"formula": "PbEu3I8", "space_group": "P3m1", "property": "Mössbauer parameters", "of": {"nucleus": "151Eu"}, "method": {"name": "r²SCAN+rVV10", "program": "dft", "known_error": "In our tests its isomer shifts missed 26 measured ones by 1.3 mm/s on average, of a range of 14."}, "notes": ["The parameters are for atoms at rest. Velocities are for the γ ray of 21.54 keV. The coupling is eQVzz, for the ground level's tabulated quadrupole moment Q of +903 mb (Stone, IAEA, INDC(NDS)-0833, 2021). A site's number counts its element's sites in the structure's order.", "The isomer shift is against EuF₃, from the density at the nucleus by a straight line that is fitted to the measured shifts of 26 sites. It spreads the shifts of Eu(II) about half as widely again as they are measured. For Eu(III) it has held only in oxides and a fluoride. Beside Cl and Br, r²SCAN left that ion partly divalent, and its shift 4 mm/s too low. We haven't compared this nucleus's calculated couplings with measured ones.", "Spin–orbit coupling is left out, which can move the gradients at and beside Pb, Eu and I. In our tests it moved some heavy elements' by next to nothing, and Bi's in Bi₂Se₃ by over half.", "The gradients are those of the magnetic state, whose order, uneven filling of the orbitals or slight distortion can give a site a gradient or an asymmetry that the structure's symmetry forbids.", "The remaining notes are on the crystal's structure and ground state.", "r²SCAN can make the volume of a compound of divalent Eu 5% too small.", "r²SCAN puts europium's filled 4f states too high, so the real gap may be much wider than r²SCAN's.", "With spin–orbit coupling a gap in r²SCAN+rVV10 is usually too narrow, so it needn't be nearer the real one than the gap without.", "r²SCAN+rVV10 can choose the wrong magnetic order, or give one to a crystal that really has none."], "caution": "The crystal's structure or ground state is in some doubt; see the notes after the results.", "structure": {"cell": {"a": 4.623, "c": 28.025}, "sites": [["Pb", "1a", 0, 0, 0], ["Eu", "1a", 0, 0, 0.2494], ["Eu", "1b", "1/3", "2/3", 0.5], ["Eu", "1b", "1/3", "2/3", 0.7502], ["I", "1a", 0, 0, 0.4348], ["I", "1a", 0, 0, 0.6849], ["I", "1b", "1/3", "2/3", 0.1842], ["I", "1b", "1/3", "2/3", 0.9341], ["I", "1c", "2/3", "1/3", 0.0658], ["I", "1c", "2/3", "1/3", 0.3146], ["I", "1c", "2/3", "1/3", 0.5652], ["I", "1c", "2/3", "1/3", 0.8154]], "relaxed_in": "r²SCAN+rVV10", "starting_structure": "a calculated one from the Open Quantum Materials Database"}, "values": {"sites": {"Eu1": {"isomer_shift_mm_per_s": -13.2, "quadrupole_coupling_mm_per_s": 1.35, "Vzz_1e21_V_per_m2": 1.08, "asymmetry": 0, "Vzz_axis": "along c"}, "Eu2": {"isomer_shift_mm_per_s": -13.2, "quadrupole_coupling_mm_per_s": 1.3, "Vzz_1e21_V_per_m2": 1.03, "asymmetry": 0, "Vzz_axis": "along c"}, "Eu3": {"isomer_shift_mm_per_s": -13.2, "quadrupole_coupling_mm_per_s": 1.37, "Vzz_1e21_V_per_m2": 1.09, "asymmetry": 0, "Vzz_axis": "along c"}}, "mean_isomer_shift_mm_per_s": -13.2}, "ground_state": {"method": "r²SCAN+rVV10", "program": "dft", "energy_above_hull_meV_per_atom": 8, "magnetic_order": "ferromagnetic", "kind_of_order_is_decided_in_this_method": false}, "notes_on_the_results": {"notes": ["No hyperfine field is given, since in our tests at Eu and Gd its contact part was 3 to 8 times the whole measured field.", "The remaining notes are on the crystal's structure and ground state.", "The magnetic order is undecided, since the lowest states are too close to rank with confidence."]}, "run_times": {"this_property": ["r²SCAN+rVV10 single point with electric field gradients (12 atoms, 128 k-points, spin-polarised): 64 s on 16 vCPUs (Intel Xeon)."]}}